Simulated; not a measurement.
{"formula": "Ta4MnFe3", "space_group": "P4/mmm", "property": "magnetic ground state among collinear orders", "method": {"name": "r²SCAN", "program": "dft", "known_error": "On metals of V to Ni other than oxides and halides in our tests, it told rightly whether a magnet has a net moment or is an antiferromagnet in 82 of 96, made strong magnets' net moments 14% too large on average, and gave moments to 13 of 22 that have no magnetic order. Its competing phases and elements may have used any of our builds. Put on one zero, their energies agreed within 0.13 meV per atom in nine of ten, but about one magnetic run in fifty ended in another state."}, "notes": ["The moments are spins alone, and a site's is that within a sphere whose radius is about 0.4 of its atom's shortest bond.", "A label such as Ta1 counts that element's sites, in the structure's order.", "The values with spin–orbit coupling rest on a further run, with no atom moved and the spins started along c. All the others leave it out.", "The polarisation is averaged over about 0.1 eV.", "Moments that are too large can reverse the polarisation's sign, as they do in iron.", "r²SCAN puts the magnetic metals Cr, Fe and Co too low in energy beside many of their compounds, so one that has been made can seem unstable, most of all where that element is among its competing phases.", "In our tests r²SCAN made most magnetic metals' net moments too large, a few by over half. A weak moment can be several times too large, and even a large one may not be real."], "caution": "Some of these results are doubtful; see the notes after them.", "structure": {"cell": {"a": 3.054, "c": 12.262}, "sites": [["Ta", "2g", 0, 0, 0.1238], ["Ta", "2g", 0, 0, 0.3743], ["Mn", "1c", 0.5, 0.5, 0], ["Fe", "1d", 0.5, 0.5, 0.5], ["Fe", "2h", 0.5, 0.5, 0.2479]], "relaxed_in": "r²SCAN", "starting_structure": "a calculated one from the Alexandria database"}, "values": {"magnetic_order": "ferromagnetic", "kind_of_order_is_decided_in_this_method": true, "net_moment_μB_per_formula_unit": 2.89, "magnetisation_T": 0.29, "site_moments_μB": {"Ta1": -0.14, "Ta2": -0.31, "Mn": -0.1, "Fe1": 1.67, "Fe2": 1.54}, "spin_polarisation_at_fermi_level_percent": 59, "with_spin_orbit": {"sizes_of_spin_moments_μB": {"Ta": {"from": 0.13, "to": 0.3}, "Fe": {"from": 1.56, "to": 1.68}}, "net_spin_moment_μB_per_formula_unit": 2.99}, "without_it_on_the_same_k_points": {"sizes_of_spin_moments_μB": {"Ta": {"from": 0.14, "to": 0.31}, "Fe": {"from": 1.56, "to": 1.67}}, "net_spin_moment_μB_per_formula_unit": 2.88}, "list_of_orders": [{"order": "parallel spins", "energy_meV_per_magnetic_atom": 0}, {"order": "spins opposed in none of the Fe1–Fe1 pairs at 3.05 Å, none of the Fe1–Fe2 pairs at 3.09 Å and all of the Fe2–Fe2 pairs at 6.07 Å", "energy_meV_per_magnetic_atom": 8.6}, {"order": "spins opposed in half of the Fe1–Fe1 pairs at 3.05 Å, none of the Fe1–Fe2 pairs at 3.09 Å and none of the Fe2–Fe2 pairs at 6.07 Å", "energy_meV_per_magnetic_atom": 32}, {"order": "spins opposed in all of the Fe1–Fe1 pairs at 3.05 Å, none of the Fe1–Fe2 pairs at 3.09 Å and none of the Fe2–Fe2 pairs at 6.07 Å", "energy_meV_per_magnetic_atom": 85}]}, "ground_state": {"method": "r²SCAN", "program": "dft", "energy_above_hull_meV_per_atom": 35}, "notes_on_the_results": {"notes": ["By their coarse meshes of k-points, the list's energies can be several meV off.", "The opposed moments on Ta are too small to count in the order's name, and over 0.5 μB they would make it ferrimagnetic.", "This is the lowest state found from 20 collinear starts. The list's distances and energies, per Fe, are from rougher runs with fewer k-points, on the structure relaxed from parallel spins. With the two compared states relaxed and with the full k-points, the best other state lies 9.5 meV per Fe higher. The list leaves out further states, from +37 up."]}}